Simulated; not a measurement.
{"material": "amorphous Zr₆₅Cu₃₅", "nominal_atomic_percent": {"Cu": 35.0, "Zr": 65.0}, "how_its_cells_were_made": "The learned potential PET-MAD-S 1.6 cooled 6 melts of about 99 atoms (starting temperature 1800 to 2100 K) at 14 to 16 K/ps, with its pressure corrected to DFT's, to 45% of their starting temperature, and then to 300 K in a few ps. VASP, in r²SCAN at one k-point, without spin, then relaxed each glass's atoms and volume at 0 K. So fast a quench leaves more disorder than a real glass has, and the composition may really crystallise or unmix.", "cell": "Number 2 of 5. One cell's values scatter about the glass's.", "atoms_in_the_cell": {"Cu": 34, "Zr": 64}, "structure": {"method": "A learned potential's quench, relaxed in r²SCAN by VASP.", "cubic_cell_side_angstrom": 12.351, "positions_angstrom": {"Cu": [[5.2, 3.95, 0.8], [2.99, 12.11, 0.6], [1.52, 11.99, 5.95], [6.8, 11.94, 10.51], [10.86, 6.1, 8.14], [8.82, 1.47, 3.98], [11.98, 5.7, 3.73], [8.42, 0.58, 1.37], [2.33, 0.16, 8.32], [8.51, 7.95, 5.21], [9.28, 10.21, 4.36], [5.19, 2.76, 10.97], [10.34, 9.88, 8.73], [6.65, 7.16, 10.76], [3.5, 7.56, 9.14], [8.9, 7.67, 7.88], [12.27, 3.82, 5.46], [11.76, 11.45, 9.83], [11.18, 9.87, 1.27], [10.68, 1.21, 10.28], [0.39, 6.07, 6.36], [8.93, 10.37, 1.97], [0.24, 10.54, 7.59], [4.39, 1.12, 7.54], [0.99, 7.17, 2.36], [12.06, 1.41, 4.75], [2.2, 5.6, 9.44], [12.11, 6.26, 10.28], [9.25, 4.61, 0.25], [6.18, 1.98, 3.81], [2.74, 10.32, 4.46], [7.0, 5.88, 0.76], [2.52, 4.79, 7.1], [3.47, 9.82, 0.15]], "Zr": [[1.76, 0.3, 3.11], [2.7, 5.41, 1.47], [3.56, 7.21, 6.41], [2.89, 2.38, 0.19], [10.76, 0.06, 2.54], [8.97, 0.01, 8.61], [5.09, 5.25, 8.49], [10.43, 3.45, 3.46], [5.4, 5.27, 3.07], [7.72, 3.14, 1.83], [8.73, 8.11, 0.48], [9.99, 2.73, 6.91], [12.27, 10.56, 4.41], [9.49, 6.67, 10.39], [12.25, 1.02, 7.73], [0.76, 3.18, 2.53], [0.9, 4.37, 11.57], [5.13, 7.76, 0.68], [3.68, 2.7, 3.26], [1.86, 7.57, 11.78], [6.37, 6.44, 5.65], [0.28, 4.1, 8.31], [1.79, 10.42, 10.33], [10.32, 12.11, 5.9], [0.97, 7.86, 8.48], [8.06, 1.65, 11.25], [6.54, 2.32, 8.63], [2.39, 5.24, 4.44], [6.89, 8.54, 3.04], [5.46, 9.84, 5.37], [7.32, 0.75, 6.15], [4.18, 0.17, 10.55], [1.12, 8.16, 4.99], [11.35, 6.02, 0.95], [5.81, 11.3, 8.13], [4.84, 3.51, 6.05], [8.1, 5.07, 8.0], [9.77, 11.42, 11.81], [4.16, 5.58, 11.22], [7.15, 11.78, 3.46], [3.73, 7.92, 3.28], [2.06, 2.26, 5.88], [1.39, 9.68, 1.87], [10.9, 2.33, 0.48], [3.16, 2.9, 9.11], [10.59, 8.15, 3.24], [11.47, 8.85, 11.19], [4.54, 10.81, 2.45], [7.13, 4.51, 10.91], [10.93, 8.63, 6.51], [0.9, 1.62, 10.44], [7.97, 9.51, 10.03], [10.06, 5.72, 5.66], [4.29, 0.22, 5.11], [6.16, 8.06, 8.01], [0.39, 12.05, 0.23], [2.98, 10.06, 7.32], [8.54, 5.92, 2.92], [10.23, 3.77, 10.08], [5.55, 1.21, 0.98], [6.7, 10.65, 0.42], [4.74, 9.35, 10.34], [7.74, 3.86, 5.05], [8.15, 10.09, 6.77]]}}, "density": {"method": "The volume that VASP's r²SCAN gave after the learned potential's quench.", "known_error": "Against 31 measured amorphous metals it was 3% high on average, and its root-mean-square error in a change was 9%.", "g_per_cm3": 7.05}, "resistivity": {"method": "Calculated by the Kubo–Greenwood formula, in r²SCAN without spin, by our plane-wave PAW DFT code, at 500 eV on a shifted 3×3×3 mesh. The formula's delta function is broadened to a half-width of 0.1 eV at 1/e of its height. The conductivity is averaged over the axes. The structure is VASP's relaxed one, with no thermal motion, so the temperature enters only by the Fermi function. Spin–orbit coupling, localisation beyond the cell, and a real sample's impurities, voids and surfaces are left out.", "known_error": "It narrowly missed our bar on 93 measured amorphous metals with under 40% of Mn, Fe and Co. It was about 10% low on average, and the root-mean-square error of the logarithm was 26% (32% among films), against 53% for one constant. By a split made afterwards, the 71 that are based on transition metals give 21% against 28%, with 83% of clearly different pairs in the right order, where our bar is 85%. All ten that measure over 300 µΩ cm came out at 0.4 to 0.7 of that. Only one of the 93 held nitrogen, and none was a boride or phosphide of an early transition metal.", "cautions": ["Some of these results are doubtful; see the notes after them."], "at_300_k_microohm_cm": 162.0, "at_other_broadenings_microohm_cm": {"0.05 eV": 174.0, "0.2 eV": 157.0, "0.4 eV": 152.0}, "notes_on_the_results": {"cautions": ["In this cell, the program found no broadening at which the conductivity is level at 300 K.", "Among the checked alloys that were calculated at 100 to 200 µΩ cm, one constant did as well as this method (22%), so a small difference from another such alloy may not be real."]}}, "density_of_states": {"method": "Our sums over the same levels, in r²SCAN without spin, by our plane-wave PAW DFT code, each broadened by exp(−x²/s²) with s = 0.15 eV, and counting both spins.", "known_error": "It wasn't checked against measurements. A measured Sommerfeld coefficient is larger than the bare one, by the electrons' coupling to vibrations and spins.", "at_the_fermi_level_per_ev_and_atom": 0.92}, "run_times": ["r²SCAN ground state and Kubo–Greenwood sums in our DFT code (98 atoms): 361 s on 16 vCPUs (AMD EPYC)."]}